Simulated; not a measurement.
{"material": "amorphous P₀.₇Si₀.₃O₂.₀₁N₀.₂₂ on GaN", "family": "amorphous insulators on GaN and silicon carbide", "design": {"channel": "GaN", "host": "P", "guest": "Si", "share": 0.3, "nitrogen": 0.1}, "what": "band alignment of amorphous P₀.₇Si₀.₃O₂.₀₁N₀.₂₂ on GaN(0001)", "method": "The line-up is the mean of 10 stacks in r²SCAN, and the insulator's edges are the median of 5 vibrating cells in dielectric-dependent PBE0. All were quenched with the learned potential PET-MAD. The channel's edges are HSE06's, with spin–orbit coupling. The code is our DFT code, but for the channel's lattice and spin–orbit shift and the permittivity, which are VASP's. The interfaces are abrupt, with no interlayer. A stack has a gap if r²SCAN gives it over 0.3 eV at its one k-point. The others are averaged in, and the barriers are unsound if they are the majority. The optical permittivity is from r²SCAN in VASP.", "check_against_measurements": {"summary": "Barriers for holes were compared with 18 photoemission values from three groups, mostly of simple oxides on GaN. A change of insulator within one group's values was 0.63 eV off, against 1.03 eV for predicting no change, but among the metal oxides alone it was hardly better than predicting no change. Barriers for electrons failed the same check (1.6 eV off, no better than no change), and oxynitrides, the interface's own dipole and the other properties are unchecked.", "properties": {"barrier for holes": {"bar": "missed, with an error in a change of 0.63 eV, where 0.5 was allowed and predicting no change gives 1.03", "least_change_taken_as_resolved": "0.65 eV"}}, "failed": {"barrier for electrons": "an error in a change of 1.63 eV, against a bar of 0.50 and 1.60 for predicting no change"}}, "known_limit": "Against 12 measured cases on GaN and SiC, ten of this method's conduction edges were within about 0.8 eV, as often high as low. MgO's was about 3 eV too low, and that of an oxide of Al and Ti 1.5 eV too high. So a change in the barrier for electrons between insulators was no better than predicting none.", "caveats": ["By our own rule, a cell is partly crystallised if its cations' strongest Bragg peak is over half a perfect crystal's. Glassy ones have 0.15 to 0.4 of it, and some lie between.", "The hybrid's gaps of these glasses can miss those of real films by about 2 eV either way. Silica's is 9.9 eV against a measured 8.9 (Afanas'ev and Stesmans, 2000), and MgO's barriers on GaN are 2.3 eV for holes and 0.1 for electrons, against a measured 1.2 and 2.8 (Supardan and colleagues, 2019)."], "percent_of_stacks_with_a_gap": 40.0, "channel_gap_ev": 3.154, "values": {"electron_barrier_ev": null, "hole_barrier_ev": null, "insulator_gap_ev": 8.864, "density_g_cm3": 1.985, "optical_permittivity": 2.076}, "standard_errors_of_sampling": {"electron_barrier_ev": 0.184, "hole_barrier_ev": 0.279, "insulator_gap_ev": 0.305, "density_g_cm3": 0.092, "optical_permittivity": 0.062}, "partly_crystallised_but_counted_with_the_rest": {"stacks": "0 of 10", "cells_of_the_glass": "0 of 5"}, "definitions": "The barrier for holes is the channel's valence edge less the insulator's, and that for electrons is the insulator's conduction edge less the channel's. By our own rule, the glass's valence edge passes over one filled level for every 20 anions, which in oxides usually puts it 0.2 to 0.7 eV under the highest, and with nitrogen can put it further. Its conduction edge passes over up to as many empty levels that are spread over fewer than ten atoms.", "notes_on_the_results": {"why_null": "Most of this design's stacks have no gap, so charge can cross their interfaces and pin the line-up. The mean barriers are left null, as are those of each stack with no gap."}, "run_times": ["r²SCAN and HSE06 on the channel's crystal in our DFT code (4 atoms): 11 s on 16 vCPUs (Intel Xeon).", "melt, quench and vibrations of the glass with PET-MAD, 6 runs (110 atoms): 2,059 to 2,691 s each on 4 vCPUs (AMD EPYC).", "r²SCAN relaxation of the glass in our DFT code, with no result: 6,489 s on 16 vCPUs (Intel Xeon).", "r²SCAN relaxation of the glass in our DFT code, 5 runs (110 atoms): 301 to 938 s each on 16 vCPUs (Intel Xeon).", "levels of the glass in our DFT code, once with HSE06 and twice with dielectric-dependent PBE0, 5 runs (110 atoms): 314 to 472 s each on 16 vCPUs (Intel Xeon).", "melt and quench of the insulator on the channel with PET-MAD, 10 runs (296 atoms): 1,608 to 2,346 s each on 16 vCPUs (AMD EPYC).", "r²SCAN relaxation of the stack in our DFT code, 10 runs (386 atoms): 638 to 2,522 s each on 16 vCPUs (Intel Xeon)."]}